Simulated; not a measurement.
{"material": "Al₃Sc(111) on ScB₂(10−11) (aluminium diboride structure)", "family": "metal films on borides", "design": {"metal": "Al3Sc(111)", "substrate": "ScB2(10-11)"}, "interface": "Al₃Sc(111) on ScB₂(10−11) (aluminium diboride structure)", "metal_structure": "L1₂", "model": "A clean film on a clean face, at 0 K. It is strained to a common cell with at least six of its atoms to a layer, and never to a smaller one or a multiple of that, even where the two lattices match, so it usually meets the face at many different sites. The work of adhesion is the work to part them, or twice the metal's surface energy if that is less. The contact angle follows from it by the Young–Dupré equation.", "method": "r²SCAN+rVV10 with PAW at 450 eV, in the DFT code. The learned potential PET-MAD searched for the face's reconstruction and the film's placing, and DFT relaxed the lowest that it found, with the ceramic's lower half held and the film's outer layers rigid. There is no dipole correction. Each material's crystal and surface energy, and an insulator's band edges, were calculated once beforehand, and aren't among this design's timed runs.", "check_against_measurements": {"summary": "The work of adhesion was compared with published wetting, mostly read at second hand (Samsonov 1973, Passerone 2006 and 2007, and others). Nearly all is of liquid drops, whose works were divided by 0.78, the median ratio of the liquids' measured tensions to the calculated surface energies. On 18 pairs, changes were 1.21 J/m² off, against 1.36 for predicting none. All 18 were calculated to wet fully, though 13 were measured at over 90°, perhaps on oxidised faces. Each value is then twice the metal's surface energy, whatever the substrate. With one disputed pair, Cu on TiB₂, the method is no better than predicting no change. The height is unchecked. Those pairs are all on TiB₂, ZrB₂ and HfB₂, so the other borides are unchecked, as are films of Sb, Bi and compounds.", "properties": {"work of adhesion": {"bar": "missed, with an error in a change of 1.21 J/m² where at most 0.45 was allowed, and 55% of signs right where 80% were needed", "least_change_taken_as_resolved": "1.3 J/m²"}}}, "warnings": ["The film is perfectly ordered, and none of its elements is let gather at a face. Its contact angle is only formal."], "work_of_adhesion_J_per_m2": 2.44, "work_to_part_J_per_m2": 2.44, "work_to_part_before_sides_relax_J_per_m2": 3.01, "work_to_part_by_PET_MAD_J_per_m2": 2.33, "given_back_as_sides_relax_J_per_m2": {"film": 0.24, "ceramic": 0.32}, "contact_angle_degrees": 51, "metal_surface_energy_J_per_m2": 1.5, "ceramic_surface_energy_mean_of_both_faces_J_per_m2": 2.68, "first_layer_above_highest_ceramic_atom_angstrom": 2.04, "first_layer_to_nearest_ceramic_atom": {"Al–B": {"least_angstrom": 2.21, "mean_angstrom": 2.55, "film_atoms": 12, "film_atoms_near_the_least": 8, "near_means_within_angstrom": 0.35}, "Al–Sc": {"least_angstrom": 2.73, "mean_angstrom": 2.88, "film_atoms": 12, "film_atoms_near_the_least": 11, "near_means_within_angstrom": 0.35}, "Sc–B": {"least_angstrom": 2.52, "mean_angstrom": 2.7, "film_atoms": 4, "film_atoms_near_the_least": 3, "near_means_within_angstrom": 0.35}, "Sc–Sc": {"least_angstrom": 2.86, "mean_angstrom": 3.01, "film_atoms": 4, "film_atoms_near_the_least": 3, "near_means_within_angstrom": 0.35}}, "in_the_top_angstrom_of_a_cell_of_the_bare_face": "2 B and 1 Sc", "area_angstrom2": 111.7, "film_principal_strains": [0.0326, -0.0621], "angle_as_laid_between_film_shortest_in_plane_bond_and_face_shortest_repeat_degrees": 22.0, "k_mesh": [3, 2, 1], "crystals": ["ScB₂ is indexed in P6/mmm, with a = 3.139 Å, c = 3.518 Å, as DFT relaxed it. It started from the Crystallography Open Database's entry 1510831, which PET-MAD relaxed first.", "Al₃Sc is indexed in Pm-3m, with a = 4.079 Å, as DFT relaxed it. It started from the Materials Project's entry mp-2121, which PET-MAD relaxed first."], "structure_relaxed_by_PET_MAD": {"cell_angstrom": [[-7.34, -5.921, 0.0], [7.85, -8.881, 0.0], [0.0, 0.0, 27.216]], "elements": ["B", "B", "B", "B", "B", "B", "B", "B", "Sc", "Sc", "Sc", "Sc", "Sc", "Sc", "Sc", "Sc", "B", "B", "B", "B", "B", "B", "B", "B", "B", "B", "B", "B", "B", "B", "B", "B", "Sc", "Sc", "Sc", "Sc", "Sc", "Sc", "Sc", "Sc", "B", "B", "B", "B", "B", "B", "B", "B", "B", "B", "B", "B", "B", "B", "B", "B", "Sc", "Sc", "Sc", "Sc", "Sc", "Sc", "Sc", "Sc", "B", "B", "B", "B", "B", "B", "B", "B", "B", "B", "B", "B", "B", "B", "B", "B", "Sc", "Sc", "Sc", "Sc", "Sc", "Sc", "Sc", "Sc", "B", "B", "B", "B", "B", "B", "B", "B", "Al", "Al", "Al", "Al", "Al", "Al", "Al", "Al", "Al", "Al", "Al", "Al", "Sc", "Sc", "Sc", "Sc", "Al", "Al", "Al", "Al", "Al", "Al", "Al", "Al", "Al", "Al", "Al", "Al", "Sc", "Sc", "Sc", "Sc", "Al", "Al", "Al", "Al", "Al", "Al", "Al", "Al", "Al", "Al", "Al", "Al", "Sc", "Sc", "Sc", "Sc", "Al", "Al", "Al", "Al", "Al", "Al", "Al", "Al", "Al", "Al", "Al", "Al", "Sc", "Sc", "Sc", "Sc"], "positions_angstrom": [[2.814, -5.664, 5.5], [-0.856, -8.624, 5.5], [1.769, -2.703, 5.5], [-1.901, -5.664, 5.5], [-6.616, -5.664, 5.5], [-2.946, -2.703, 5.5], [0.189, -11.584, 5.5], [3.859, -8.624, 5.5], [-2.116, -10.734, 5.573], [1.554, -7.773, 5.573], [-3.161, -7.773, 5.573], [0.509, -4.813, 5.573], [-4.206, -4.813, 5.573], [-0.536, -1.853, 5.573], [2.599, -10.734, 5.573], [6.269, -7.773, 5.573], [2.836, -3.991, 5.987], [-0.834, -6.952, 5.987], [-5.549, -6.952, 5.987], [-1.879, -3.991, 5.987], [1.256, -12.872, 5.987], [4.926, -9.912, 5.987], [0.211, -9.912, 5.987], [3.881, -6.952, 5.987], [-3.388, -9.518, 7.416], [0.282, -6.558, 7.416], [-4.433, -6.558, 7.416], [-0.763, -3.598, 7.416], [2.372, -12.479, 7.416], [6.042, -9.518, 7.416], [1.327, -9.518, 7.416], [4.997, -6.558, 7.416], [2.605, -5.739, 7.844], [-1.065, -8.699, 7.844], [1.56, -2.778, 7.844], [-2.11, -5.739, 7.844], [-6.825, -5.739, 7.844], [-3.155, -2.778, 7.844], [-0.02, -11.659, 7.844], [3.65, -8.699, 7.844], [-2.381, -10.828, 8.146], [1.289, -7.868, 8.146], [-3.426, -7.868, 8.146], [0.244, -4.908, 8.146], [-4.471, -4.908, 8.146], [-0.801, -1.948, 8.146], [2.334, -10.828, 8.146], [6.004, -7.868, 8.146], [-1.362, -10.472, 9.594], [2.322, -7.512, 9.61], [-2.412, -7.518, 9.592], [1.264, -4.552, 9.591], [-3.44, -4.542, 9.597], [0.23, -1.576, 9.612], [3.371, -10.455, 9.623], [-0.303, -13.421, 9.623], [-3.734, -9.644, 9.947], [-0.057, -6.698, 9.942], [-4.761, -6.663, 9.969], [-1.088, -3.712, 9.948], [2.057, -12.579, 9.942], [5.722, -9.617, 9.978], [1.003, -9.627, 9.96], [4.675, -6.678, 9.971], [2.294, -5.867, 10.306], [-1.385, -8.83, 10.302], [1.251, -2.88, 10.314], [-2.417, -5.854, 10.308], [-7.134, -5.83, 10.339], [-3.443, -2.869, 10.33], [-0.327, -11.762, 10.32], [3.353, -8.801, 10.348], [3.321, -5.486, 11.769], [-0.391, -8.476, 11.818], [-5.068, -8.452, 11.801], [-1.381, -5.516, 11.741], [-6.045, -5.426, 11.803], [-2.37, -2.504, 11.754], [0.754, -11.384, 11.716], [4.429, -8.422, 11.861], [-1.646, -10.56, 12.067], [1.997, -7.594, 12.101], [-2.711, -7.653, 12.046], [0.951, -4.727, 12.028], [-3.657, -4.614, 12.082], [-0.016, -1.68, 12.091], [3.076, -10.527, 12.135], [-0.568, -13.481, 12.157], [-4.105, -9.778, 12.412], [-0.433, -6.848, 12.387], [-5.057, -6.726, 12.443], [-1.332, -3.842, 12.405], [1.771, -12.652, 12.4], [5.415, -9.789, 12.507], [0.694, -9.695, 12.455], [4.36, -6.744, 12.478], [-3.722, -9.172, 14.52], [-2.068, -4.111, 14.5], [0.026, -13.737, 14.917], [1.842, -8.794, 14.576], [-5.728, -7.108, 14.605], [3.976, -10.947, 14.744], [-1.751, -11.659, 14.654], [0.183, -6.351, 14.448], [-2.999, -6.593, 14.62], [-1.272, -1.472, 14.593], [0.819, -11.304, 14.024], [2.887, -5.809, 14.123], [0.717, -3.681, 14.7], [-5.078, -4.474, 14.645], [4.548, -8.28, 14.482], [-0.924, -8.845, 14.463], [1.185, -5.365, 16.961], [-4.446, -6.105, 16.956], [5.08, -9.808, 16.96], [-0.566, -10.541, 16.944], [-0.854, -3.123, 16.97], [1.364, -12.758, 17.028], [3.098, -7.595, 16.938], [-2.488, -8.319, 16.944], [2.038, -2.758, 16.959], [-3.645, -3.535, 16.998], [5.86, -7.205, 17.021], [0.329, -7.965, 16.895], [-1.599, -5.737, 16.966], [0.062, -0.566, 17.062], [2.249, -10.205, 16.994], [3.952, -4.982, 16.932], [0.439, -2.148, 19.361], [2.657, -11.769, 19.361], [4.364, -6.589, 19.361], [-1.268, -7.329, 19.361], [2.401, -4.368, 19.361], [-3.231, -5.108, 19.361], [6.327, -8.809, 19.361], [0.694, -9.549, 19.361], [-0.415, -4.738, 19.361], [-6.047, -5.479, 19.361], [3.51, -9.179, 19.361], [-2.122, -9.919, 19.361], [-4.085, -7.699, 19.361], [-2.378, -2.518, 19.361], [-0.159, -12.139, 19.361], [1.548, -6.959, 19.361], [-3.715, -9.302, 21.716], [-2.008, -4.122, 21.716], [0.21, -13.743, 21.716], [1.917, -8.562, 21.716], [-5.678, -7.082, 21.716], [3.88, -10.782, 21.716], [-1.752, -11.523, 21.716], [-0.045, -6.342, 21.716], [-2.861, -6.712, 21.716], [-1.154, -1.532, 21.716], [1.064, -11.153, 21.716], [2.771, -5.972, 21.716], [0.808, -3.752, 21.716], [-4.824, -4.492, 21.716], [4.734, -8.192, 21.716], [-0.899, -8.932, 21.716]]}, "structure_relaxed_by_DFT": {"cell_angstrom": [[-7.34, -5.921, 0.0], [7.85, -8.881, 0.0], [0.0, 0.0, 27.216]], "elements": ["B", "B", "B", "B", "B", "B", "B", "B", "Sc", "Sc", "Sc", "Sc", "Sc", "Sc", "Sc", "Sc", "B", "B", "B", "B", "B", "B", "B", "B", "B", "B", "B", "B", "B", "B", "B", "B", "Sc", "Sc", "Sc", "Sc", "Sc", "Sc", "Sc", "Sc", "B", "B", "B", "B", "B", "B", "B", "B", "B", "B", "B", "B", "B", "B", "B", "B", "Sc", "Sc", "Sc", "Sc", "Sc", "Sc", "Sc", "Sc", "B", "B", "B", "B", "B", "B", "B", "B", "B", "B", "B", "B", "B", "B", "B", "B", "Sc", "Sc", "Sc", "Sc", "Sc", "Sc", "Sc", "Sc", "B", "B", "B", "B", "B", "B", "B", "B", "Al", "Al", "Al", "Al", "Al", "Al", "Al", "Al", "Al", "Al", "Al", "Al", "Sc", "Sc", "Sc", "Sc", "Al", "Al", "Al", "Al", "Al", "Al", "Al", "Al", "Al", "Al", "Al", "Al", "Sc", "Sc", "Sc", "Sc", "Al", "Al", "Al", "Al", "Al", "Al", "Al", "Al", "Al", "Al", "Al", "Al", "Sc", "Sc", "Sc", "Sc", "Al", "Al", "Al", "Al", "Al", "Al", "Al", "Al", "Al", "Al", "Al", "Al", "Sc", "Sc", "Sc", "Sc"], "positions_angstrom": [[2.814, -5.664, 5.5], [-0.856, -8.624, 5.5], [1.769, -2.703, 5.5], [-1.901, -5.664, 5.5], [-6.616, -5.664, 5.5], [-2.946, -2.703, 5.5], [0.189, -11.584, 5.5], [3.859, -8.624, 5.5], [-2.116, -10.734, 5.573], [1.554, -7.773, 5.573], [-3.161, -7.773, 5.573], [0.509, -4.813, 5.573], [-4.206, -4.813, 5.573], [-0.536, -1.853, 5.573], [2.599, -10.734, 5.573], [6.269, -7.773, 5.573], [2.836, -3.991, 5.987], [-0.834, -6.952, 5.987], [-5.549, -6.952, 5.987], [-1.879, -3.991, 5.987], [1.256, -12.872, 5.987], [4.926, -9.912, 5.987], [0.211, -9.912, 5.987], [3.881, -6.952, 5.987], [-3.388, -9.518, 7.416], [0.282, -6.558, 7.416], [-4.433, -6.558, 7.416], [-0.763, -3.598, 7.416], [2.372, -12.479, 7.416], [6.042, -9.518, 7.416], [1.327, -9.518, 7.416], [4.997, -6.558, 7.416], [2.605, -5.739, 7.844], [-1.065, -8.699, 7.844], [1.56, -2.778, 7.844], [-2.11, -5.739, 7.844], [-6.825, -5.739, 7.844], [-3.155, -2.778, 7.844], [-0.02, -11.659, 7.844], [3.65, -8.699, 7.844], [-2.381, -10.828, 8.146], [1.289, -7.868, 8.146], [-3.426, -7.868, 8.146], [0.244, -4.908, 8.146], [-4.471, -4.908, 8.146], [-0.801, -1.948, 8.146], [2.334, -10.828, 8.146], [6.004, -7.868, 8.146], [-1.351, -10.466, 9.573], [2.332, -7.505, 9.596], [-2.401, -7.508, 9.579], [1.277, -4.545, 9.591], [-3.428, -4.535, 9.58], [0.234, -1.574, 9.602], [3.383, -10.451, 9.611], [-0.295, -13.412, 9.607], [-3.716, -9.635, 9.916], [-0.04, -6.686, 9.92], [-4.748, -6.657, 9.949], [-1.072, -3.71, 9.93], [2.07, -12.571, 9.92], [5.742, -9.61, 9.946], [1.018, -9.624, 9.945], [4.685, -6.668, 9.951], [2.308, -5.856, 10.298], [-1.379, -8.822, 10.289], [1.27, -2.87, 10.302], [-2.41, -5.842, 10.295], [-7.12, -5.825, 10.338], [-3.427, -2.864, 10.316], [-0.314, -11.751, 10.3], [3.368, -8.796, 10.342], [3.354, -5.471, 11.722], [-0.365, -8.461, 11.766], [-5.04, -8.44, 11.744], [-1.347, -5.494, 11.697], [-6.015, -5.409, 11.741], [-2.336, -2.495, 11.712], [0.764, -11.364, 11.691], [4.445, -8.415, 11.819], [-1.621, -10.551, 12.019], [2.022, -7.579, 12.082], [-2.683, -7.638, 12.023], [0.982, -4.71, 12.022], [-3.631, -4.606, 12.05], [0.007, -1.67, 12.083], [3.103, -10.525, 12.124], [-0.548, -13.47, 12.141], [-4.069, -9.756, 12.349], [-0.418, -6.832, 12.355], [-5.042, -6.716, 12.406], [-1.299, -3.818, 12.368], [1.795, -12.63, 12.352], [5.448, -9.77, 12.455], [0.713, -9.691, 12.425], [4.384, -6.738, 12.442], [-3.697, -9.202, 14.48], [-2.063, -4.126, 14.464], [0.025, -13.728, 14.89], [1.876, -8.842, 14.497], [-5.714, -7.13, 14.583], [3.97, -10.954, 14.726], [-1.76, -11.662, 14.582], [0.186, -6.365, 14.424], [-2.972, -6.616, 14.591], [-1.268, -1.485, 14.567], [0.82, -11.314, 13.99], [2.9, -5.818, 14.112], [0.71, -3.684, 14.675], [-5.072, -4.511, 14.563], [4.568, -8.293, 14.418], [-0.903, -8.864, 14.418], [1.187, -5.366, 16.937], [-4.456, -6.124, 16.912], [5.068, -9.814, 16.938], [-0.573, -10.548, 16.913], [-0.867, -3.128, 16.941], [1.369, -12.772, 16.994], [3.102, -7.622, 16.909], [-2.482, -8.338, 16.904], [2.033, -2.771, 16.931], [-3.657, -3.547, 16.966], [5.851, -7.212, 16.984], [0.334, -7.971, 16.853], [-1.599, -5.745, 16.901], [0.06, -0.571, 17.007], [2.235, -10.221, 16.929], [3.962, -5.002, 16.87], [0.428, -2.15, 19.314], [2.646, -11.772, 19.314], [4.353, -6.591, 19.314], [-1.279, -7.331, 19.314], [2.39, -4.371, 19.314], [-3.242, -5.111, 19.314], [6.316, -8.811, 19.314], [0.683, -9.551, 19.314], [-0.426, -4.741, 19.314], [-6.058, -5.481, 19.314], [3.5, -9.181, 19.314], [-2.133, -9.921, 19.314], [-4.095, -7.701, 19.314], [-2.388, -2.521, 19.314], [-0.17, -12.142, 19.314], [1.537, -6.961, 19.314], [-3.726, -9.305, 21.669], [-2.019, -4.124, 21.669], [0.2, -13.745, 21.669], [1.907, -8.565, 21.669], [-5.688, -7.084, 21.669], [3.869, -10.785, 21.669], [-1.763, -11.525, 21.669], [-0.056, -6.344, 21.669], [-2.872, -6.714, 21.669], [-1.165, -1.534, 21.669], [1.053, -11.155, 21.669], [2.76, -5.974, 21.669], [0.798, -3.754, 21.669], [-4.835, -4.494, 21.669], [4.723, -8.194, 21.669], [-0.91, -8.935, 21.669]]}, "notes_on_the_results": {"warnings": ["The ceramic's top, from which the height is taken, is at its highest B, and 0.22 Å above the bare face's. Of the atoms in its outer 1 Å, 8 of 16 B have risen by 0.11 to 0.22 Å and 4 of 8 Sc have sunk by 0.12 to 0.15 Å. The rest have kept their heights within 0.1 Å."]}, "run_times": ["search of a film's placings with PET-MAD (160 atoms): 142 s on 16 vCPUs (AMD EPYC).", "r²SCAN+rVV10 relaxation of a slab, 5 runs (64 to 160 atoms): 50 to 202 s each on 16 vCPUs (AMD EPYC)."]}